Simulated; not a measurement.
{"formula": "HgHfF6", "space_group": "R-3", "property": "band gap", "method": {"name": "HSE06, without phonons or spin–orbit coupling, but for the values that name the coupling", "program": "dft", "known_error": "In our tests on ten ionic halides to which it gave 4 to 6 eV, HSE06 was 1.1 to 2.6 eV narrower than the measured band gap."}, "notes": ["The change that spin–orbit coupling makes to the gap is from HSE06 made self-consistent with it.", "Coordinates of k are in the reciprocal axes of the conventional cell."], "structure": {"cell": {"a": 5.397, "c": 15.476}, "sites": [["Hg", "3a", 0, 0, 0], ["Hf", "3b", 0, 0, 0.5], ["F", "18f", 0.0224, 0.376, 0.2424]], "relaxed_in": "r²SCAN", "starting_structure": "a calculated one, made by putting other elements into a structure from the Materials Project or the Crystallography Open Database and relaxing it with the learned potential PET-OMat"}, "values": {"band_gap_eV": 5.66, "gap_type": "indirect", "valence_top_at": "zone-boundary point k = (0.5, 0, 0.5)", "conduction_bottom_at": "Γ", "least_direct_gap_eV": 6.26, "least_direct_gap_at": "Γ", "band_gap_with_spin_orbit_eV": 5.52, "least_direct_gap_with_spin_orbit_eV": 6.11}, "ground_state": {"method": "r²SCAN", "program": "dft", "energy_above_hull_meV_per_atom": 44, "band_gap_eV": 4.22, "band_gap_with_spin_orbit_eV": 4.08, "magnetic_order": "none"}, "run_times": {"this_property": ["HSE06 single point with band energies, 2 runs (8 atoms): 7 s (3×3×3 k-mesh, bands at 1 k-point) and 21 s (50 k-points, bands at 3 k-points) on 16 vCPUs.", "HSE06+SOC single point with band energies (8 atoms, 3×3×3 k-mesh, bands at 1 k-point): 43 s on 16 vCPUs (AMD EPYC).", "Together these used 19 vCPU-minutes."]}}